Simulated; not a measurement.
{"step": "SiO* → O* + Si*", "face": "hexagonal MoSi₂(10-11)", "about": "Part of a network of reactions for the thermal atomic layer deposition of MoSi2 on itself. The slab was cut from the crystal at rev-vdW-DF2's lattice (a = 4.612, c = 6.600 Å), and is 6.8 Å thick, with its lowest 45% of atoms held and Si outermost. In rev-vdW-DF2 it had the lowest surface energy, by only 0.7%, of 24 endings of 6 low-index faces that aren't polar, each in its smallest cell, at chemical potentials midway between those of the film's equilibria with its two neighbouring solids. In rev-vdW-DF2's tests of this slab with Cl, CO and an adatom, a finer k-mesh than the energies' moved an energy of adsorption by up to 0.02 eV (1.5%), a wider cell (where the site was the same) by 0.02 eV (1.3%), and more held layers by 0.03 eV (2.0%), where the percentages are of those energies' mean size. The solid MoSi2 of a cycle's reactions is the usual form, against which this one's static energy is +0.028 eV an atom in rev-vdW-DF2. The film is taken to be this form of the crystal, though it may grow in another, or be amorphous.", "method": "Plane-wave PAW DFT in our DFT code. rev-vdW-DF2 made the structures and vibrations, from starts that learned potentials proposed, and r²SCAN+rVV10, optB88-vdW and RPBE are single points on those structures. optB88-vdW is close kin to rev-vdW-DF2, so their agreement shows little, and RPBE has no dispersion, so it binds large fragments too weakly. A star marks what is adsorbed. Each fragment is alone in its cell on a clean face, where a film that grows is crowded and rough. Energies are electronic, with no zero-point energy unless they say so. The slab is Mo18Si42, with its lowest 27 atoms held, in a cell of 1.07 nm² by 20 Å, with a dipole correction. Its k-mesh is 2×2 shifted for structures and 3×3 for energies, which are extrapolated from a Gaussian smearing of 0.2 eV. Each energy had a search for lower electronic states. rev-vdW-DF2's also tested for a magnet, and the other methods have spin only where it found one. Wavenumbers are with the slab held still, so by the reduced mass the stretch of a bond to one of its atoms is too low, by up to about half where that atom is much the lighter. Reactants and products are each at their lowest found, and apart, from runs that aren't among those timed here. Free molecules and solids were relaxed in rev-vdW-DF2 too, in cells and meshes of their own, and each method has one cutoff for them and the slab. Atoms count as bonded within 1.22 times the sum of their covalent radii plus 0.1 Å, and hollows of different stacking aren't told apart.", "search": "The learned potential PET-MAD began 18 scans and 40 guesses with the bonds half made, and refined the lowest, which it also tried at 24 other places. Another learned potential climbed from 32 copies of the lowest tops. DFT tried 2 of the lowest paths, and a lower one may exist. Moves between sites and conformers are taken to be faster than the step. One calculator jumped between all these structures, which is the likely cause of any warning on its trajectory's energy.", "known_errors": ["Against 15 barriers of small molecules on Ru, Rh, Ir and NiAl, derived from measurements (three are those of functionals that match molecular beams, one of them RPBE), the mean absolute error was 0.41 eV (46% of the mean size) in rev-vdW-DF2, 0.50 (55%) in r²SCAN+rVV10, 0.35 (39%) in optB88-vdW and 0.16 (18%) in RPBE. On average rev-vdW-DF2 put the 7 from the gas 0.56 eV (77%) too low, the 5 splittings on the surface 0.29 eV (31%) too low and the 3 recombinations 0.28 eV (22%) too high. In rev-vdW-DF2, 29 differences between them of over 0.2 eV (0.87 on average) were 58% off, and 86% had the right sign. So rev-vdW-DF2 missed our pass mark (0.2 eV and 25%, with differences under 50% off and 85% right in sign). RPBE met it. Trends between faces are barely tested. No measured case had a halogen, a precursor or a large ligand, or was on Mo or a silicide.", "No measured case had B, Si, P, a bare cluster or a C–C scission, and the error in an energy of formation grows with each atom.", "A random 162 steps were searched again on PET-MAD alone, about three times as hard and from another seed. In rev-vdW-DF2 its top was over 0.1 eV lower (about 14% of a typical barrier) in 24, and that much higher in 11. Only 10 of the lower ones were converged saddles that lead to the products, and those were at most 0.5 eV lower.", "As a test of the program alone, VASP made r²SCAN+rVV10 single points on the same structures for 1099 steps of smaller fragments without spin. Its barriers differed from our DFT code's by a mean 0.004 eV (0.6% of their mean size), and by at most 0.03."], "outcome": "The top is a saddle that was converged on DFT's forces, with a negative curvature along its mode. DFT relaxations from its two sides gave the structures before and after it. Those could stop at 0.05 eV/Å, so either may be a shelf and no true minimum.", "top_above_the_reactants_eV": {"rev-vdW-DF2": 0.46, "r²SCAN+rVV10": 0.55, "optB88-vdW": 0.46, "RPBE": 0.42, "range": "0.13 eV, 28% of their mean size (0.09 eV without RPBE)"}, "top_above_the_free_molecule_eV": {"rev-vdW-DF2": -2.24, "r²SCAN+rVV10": -2.51, "optB88-vdW": -2.16, "RPBE": -1.58, "range": "0.93 eV, 44% of their mean size (0.35 eV without RPBE)", "signs": "agree"}, "reaction_energy_eV": {"rev-vdW-DF2": -0.23, "r²SCAN+rVV10": -0.4, "optB88-vdW": -0.16, "RPBE": -0.44, "range": "0.28 eV, 91% of their mean size (0.24 eV without RPBE)", "signs": "agree"}, "rates": {"about": "By transition-state theory, at kT/h over the highest in free energy of the top and the two sides, with no tunnelling, diffusion or count of equivalent paths. Where two fragments meet, a constant is per site, and is to be multiplied by both coverages. The adsorbate's atoms vibrate harmonically on a rigid slab, with imaginary modes and those under 50 cm⁻¹ raised to that, which understates the entropy of what is loosely bound.", "°C": [200, 300, 400], "forward": {"rev-vdW-DF2_zero_point_change_to_the_top_eV": -0.01, "rev-vdW-DF2_prefactor_over_the_top_at_300_°C_per_s": "4.1e+12", "log10_rate_constant_per_s": {"rev-vdW-DF2": [7.8, 8.7, 9.3], "r²SCAN+rVV10": [6.9, 7.9, 8.6], "optB88-vdW": [7.8, 8.7, 9.3], "RPBE": [8.3, 9.0, 9.6], "range": [1.4, 1.1, 1.0], "range_without_RPBE": [0.9, 0.8, 0.7]}}, "backward": {"rev-vdW-DF2_zero_point_change_to_the_top_eV": -0.02, "rev-vdW-DF2_prefactor_over_the_top_at_300_°C_per_s": "6.0e+12", "log10_rate_constant_per_s": {"rev-vdW-DF2": [5.6, 6.9, 7.8], "r²SCAN+rVV10": [2.8, 4.6, 5.8], "optB88-vdW": [6.3, 7.5, 8.3], "RPBE": [3.7, 5.3, 6.5], "range": [3.5, 2.9, 2.5], "range_without_RPBE": [3.5, 2.9, 2.5]}}, "from_the_gas": {"about": "Of an ideal gas that is trapped at every collision, and then either leaves or takes this step, on 15 sites a nm².", "collisions_per_site_and_s_at_10_Pa": [12000.0, 11000.0, 10000.0], "log10_chance_per_collision": {"rev-vdW-DF2": [0.0, 0.0, 0.0], "r²SCAN+rVV10": [0.0, 0.0, 0.0], "optB88-vdW": [0.0, 0.0, 0.0], "RPBE": [0.0, 0.0, 0.0], "range": [0.0, 0.0, 0.0], "range_without_RPBE": [0.0, 0.0, 0.0]}}}, "in_rev-vdW-DF2": {"apart": {"SiO*": "O to 1 Mo and 1 Si; Si to 2 Mo and 1 Si", "O*": "O to 2 Si", "Si*": "Si to 1 Mo and 4 Si"}, "along_the_path": {"before": {"eV_against_the_top_on_the_structures_mesh": -0.48, "parting_O1–Si2_Å": 1.77, "bonded": "O to 1 Mo and 1 Si; Si to 2 Mo and 1 Si"}, "top": {"eV_against_the_top_on_the_structures_mesh": 0.0, "parting_O1–Si2_Å": 2.59, "bonded": "O to 1 Mo and 1 Si; Si to 1 Mo and 2 Si"}, "after": {"eV_against_the_top_on_the_structures_mesh": -0.56, "parting_O1–Si2_Å": 3.85, "bonded": "O to 1 Mo and 1 Si; Si to 1 Mo and 4 Si"}}, "at_the_top": {"bonds_to_the_slab_Å": {"O1–Si(s)": [1.66], "O1–Mo(s)": [2.13], "Si2–Si(s)": [2.37, 2.59], "Si2–Mo(s)": [2.67]}, "bader_charge_e": -1.16, "bader_charges_e": {"O1": -1.4, "Si2": 0.23}, "work_function_eV": {"clean": 5.07, "with_it": 5.14}, "d_band_centre_of_the_bonded_atoms_when_clean_eV": -0.19, "largest_move_of_a_slab_atom_Å": 0.35, "wavenumbers_cm-1": "133i 187 235 281 343 624", "structure_Å": "O1 0.00 0.00 0.54; Si2 1.65 -1.97 0.83; Mo(s) 0.85 1.04 -1.11; Si(s) -1.54 -0.41 0.08; Mo(s) 2.25 -1.79 -1.76; Si(s) 0.05 -3.08 -0.52; Si(s) 4.14 -1.94 0.10"}}, "notes": ["No barrier was sought between the gas and its adsorbed state."], "run_times": ["a search for a fragment's poses with the learned potential PET-MAD (62 atoms): 137 s on 16 vCPUs (Intel Xeon).", "a search for a step's saddles with the learned potential PET-MAD (62 atoms): 306 s on 16 vCPUs (Intel Xeon).", "rev-vdW-DF2 search for a saddle and its ends in our DFT code, with the learned potential PET-MAD choosing the steps (62 atoms): 1,164 s on 16 vCPUs (Intel Xeon).", "rev-vdW-DF2 relaxation of a slab in our DFT code (60 atoms): 35 s on 16 vCPUs (Intel Xeon).", "rev-vdW-DF2 single point on a slab in our DFT code, with a search for lower electronic states, 3 runs (60 to 62 atoms): 14 to 422 s each on 16 vCPUs (AMD EPYC, Intel Xeon).", "r²SCAN+rVV10 single point on a slab in our DFT code, with a search for lower electronic states, 2 runs (60 to 62 atoms): 54 to 55 s each on 16 vCPUs (AMD EPYC).", "optB88-vdW single point on a slab in our DFT code, with a search for lower electronic states, 2 runs (60 to 62 atoms): 62 to 70 s each on 16 vCPUs (Intel Xeon).", "RPBE single point on a slab in our DFT code, with a search for lower electronic states, 2 runs (60 to 62 atoms): 12 to 45 s each on 16 vCPUs (AMD EPYC, Intel Xeon).", "searches for saddles and their ends with a learned potential, and not DFT (62 atoms): 18 s on one shared H100.", "rev-vdW-DF2 force constants of an adsorbate by finite differences in our DFT code (62 atoms): 122 s on 16 vCPUs (AMD EPYC)."]}